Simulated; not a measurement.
{"formula": "CoCrO3", "space_group": "R-3", "property": "infrared spectrum", "method": {"name": "r²SCAN+U (U = 2.3 eV on Co and 1 eV on Cr), from the harmonic vibrations at Γ and the Born charges, with those charges from Berry phases, and with the electronic permittivity in HSE06", "program": "dft", "known_error": "In our tests of r²SCAN on 200 measured infrared and Raman lines of 41 crystals, half of the frequencies were within 1.6% and nine in ten within 7%, soft ones worst, but no intensity was compared with a measurement; none of those tests was on a magnet."}, "notes": ["In our tests HSE06's electronic permittivity was 5% below the measured one in MnO, and 7 to 25% below PBEsol+U's in four oxides.", "By symmetry, the optical modes are 5Ag + 5Eg, seen in Raman spectra alone; and 4Au + 4Eu, seen in infrared spectra alone.", "Only a few kinds of bond are examined in naming a mode's motion, so it may also stretch others.", "The lines are at their harmonic, transverse frequencies. Stability away from Γ wasn't calculated. Intensities are areas, averaged over directions and for a mole of the formula as it's written. A relative one has the largest as 100, and is null where symmetry forbids the line. Brackets give the direction of the field that is absorbed. Only the main shares of the kinetic energy are given.", "The remaining notes are on the crystal's structure and ground state.", "In our tests on oxides, the gap in r²SCAN with a U missed measured ones by 0.5 eV on average, and was about as often too wide as too narrow.", "r²SCAN+U can choose the wrong magnetic order, or give one to a crystal that really has none."], "caution": "Some of these results are doubtful; see the notes after them.", "values": {"infrared_active_lines": 8, "strongest_line_cm-1": 583, "its_intensity_km_per_mol": 1127, "total_intensity_km_per_mol": 3066, "highest_polar_longitudinal_frequency_cm-1": 735, "lines": [{"frequency_cm-1": 266, "symmetry": "Ag", "relative_intensity": null, "raman_active": true, "kinetic_energy": "Cr 71%, Co 25%"}, {"frequency_cm-1": 312, "symmetry": "Eu (⊥ c)", "relative_intensity": 4, "raman_active": false, "kinetic_energy": "Cr 54%, Co 42%"}, {"frequency_cm-1": 322, "symmetry": "Eg", "relative_intensity": null, "raman_active": true, "kinetic_energy": "Cr 71%, Co 17%"}, {"frequency_cm-1": 342, "symmetry": "Ag", "relative_intensity": null, "raman_active": true, "kinetic_energy": "Co 67%, Cr 25%"}, {"frequency_cm-1": 368, "symmetry": "Eg", "relative_intensity": null, "raman_active": true, "kinetic_energy": "O 45%, Co 41%"}, {"frequency_cm-1": 416, "symmetry": "Au (∥ c)", "relative_intensity": 7, "raman_active": false, "kinetic_energy": "O 63%, Cr 33%"}, {"frequency_cm-1": 416, "symmetry": "Eg", "relative_intensity": null, "raman_active": true, "kinetic_energy": "O 49%, Co 41%"}, {"frequency_cm-1": 449, "symmetry": "Au (∥ c)", "relative_intensity": 1, "raman_active": false, "kinetic_energy": "Co 42%, O 30%, Cr 28%"}, {"frequency_cm-1": 467, "symmetry": "Eu (⊥ c)", "relative_intensity": 2, "raman_active": false, "kinetic_energy": "O 96%"}, {"frequency_cm-1": 490, "symmetry": "Ag", "relative_intensity": null, "raman_active": true, "kinetic_energy": "O 97%"}, {"frequency_cm-1": 549, "symmetry": "Eg", "relative_intensity": null, "raman_active": true, "kinetic_energy": "O 100%", "motion": "stretches Co–O and Cr–O"}, {"frequency_cm-1": 567, "symmetry": "Au (∥ c)", "relative_intensity": 94, "raman_active": false, "kinetic_energy": "O 77%, Co 17%", "motion": "stretches Co–O and Cr–O"}, {"frequency_cm-1": 578, "symmetry": "Ag", "relative_intensity": null, "raman_active": true, "kinetic_energy": "O 93%", "motion": "stretches Co–O and Cr–O"}, {"frequency_cm-1": 583, "symmetry": "Eu (⊥ c)", "relative_intensity": 100, "raman_active": false, "kinetic_energy": "O 83%", "motion": "stretches Co–O and Cr–O"}, {"frequency_cm-1": 628, "symmetry": "Eg", "relative_intensity": null, "raman_active": true, "kinetic_energy": "O 95%", "motion": "stretches Cr–O and Co–O"}, {"frequency_cm-1": 633, "symmetry": "Au (∥ c)", "relative_intensity": 2, "raman_active": false, "kinetic_energy": "O 100%", "motion": "stretches Co–O and Cr–O"}, {"frequency_cm-1": 636, "symmetry": "Eu (⊥ c)", "relative_intensity": 63, "raman_active": false, "kinetic_energy": "O 88%", "motion": "stretches Cr–O and Co–O"}, {"frequency_cm-1": 672, "symmetry": "Ag", "relative_intensity": null, "raman_active": true, "kinetic_energy": "O 99%", "motion": "stretches Cr–O and Co–O"}]}, "structure": {"cell": {"a": 4.857, "c": 13.378}, "sites": [["Co", "6c", 0, 0, 0.1559], ["Cr", "6c", 0, 0, 0.3501], ["O", "18f", 0.007, 0.3087, 0.7523]], "relaxed_in": "r²SCAN+U (U = 2.3 eV on Co and 1 eV on Cr)", "starting_structure": "a calculated one from the Open Quantum Materials Database"}, "ground_state": {"method": "r²SCAN+U", "program": "dft", "energy_above_hull_meV_per_atom": 61, "magnetic_order": "antiferromagnetic"}, "notes_on_the_results": {"notes": ["The second strongest line, at 567 cm⁻¹, is 94% as strong as the strongest, so a small error could make them change places.", "The Born charges, as means over directions and each element's atoms, are 2.45 for Co, 3.12 for Cr and −1.86 for O. A line's dipole needn't follow from the mean Born charges, since their principal values run from −2.59 to −0.81 for O."]}, "run_times": {"this_property": ["r²SCAN+U finite-difference Γ-point phonons with their ground state (10 atoms, 196 k-points, spin-polarised): 3.8 min on 16 vCPUs (AMD EPYC).", "r²SCAN+U single point with Berry-phase polarisation (10 atoms, 6×6×6 k-mesh, spin-polarised): 27 s on 4 vCPUs (Intel Xeon).", "r²SCAN+U single point with Berry-phase polarisation, 10 runs (10 atoms, 6×6×6 k-mesh, spin-polarised): 12 to 54 s each on 16 vCPUs, summing to 5.5 min.", "HSE06 single point (10 atoms, 4×4×4 k-mesh, spin-polarised): 52 s on 16 vCPUs (AMD EPYC).", "HSE06 DFPT permittivity and Born charges with their ground state (10 atoms, 4×4×4 k-mesh, further k-points of its own for the field's response, spin-polarised): 88 s on 16 vCPUs (AMD EPYC).", "Together these used 3.1 vCPU-hours."]}}